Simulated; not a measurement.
{"formula": "HgCd3Te4", "space_group": "I-42m", "property": "shifts of the vibrations at Γ with pressure", "method": {"name": "harmonic modes at Γ, from force constants by displacements in r²SCAN+rVV10, in cells with 2% less and more volume, with the shape and atoms relaxed", "program": "The DFT code, with our own scripts for the modes and their slopes", "known_error": "In our tests on 14 insulators without moments, half of 62 measured slopes, all under 10 cm⁻¹ per GPa, were met within 0.4, and nine in ten within 1.1."}, "notes": ["A Grüneisen parameter is −d ln ν/d ln V, and a slope is that times the frequency over the bulk modulus, both at zero pressure and 0 K.", "Under 50 cm⁻¹ neither a Grüneisen parameter nor a slope counts as a value, since a small error in the forces can change them much.", "In our tests, two codes' Grüneisen parameters differed by up to 0.15 for lines above 170 cm⁻¹, and mostly by up to 0.4 for those from 90 to 150, and none under 90 was compared. For a line near 90 cm⁻¹ that pressure softens fast, they were −5.9 and −4.4.", "Polar modes are taken at their transverse frequencies.", "The values leave out spin–orbit coupling.", "The remaining notes are on the crystal's structure and ground state.", "Without spin–orbit coupling, a narrow gap in r²SCAN+rVV10 of a compound of Sb, Te, Hg or Tl can be too wide as well as too narrow.", "With spin–orbit coupling a gap in r²SCAN+rVV10 is usually too narrow, so it needn't be nearer the real one than the gap without."], "values": {"highest_mode_slope_cm-1_per_GPa": 7.0, "highest_mode_gruneisen_parameter": 1.9, "least_gruneisen_parameter_of_modes_from_50_cm-1": 1.4, "modes": [{"frequency_cm-1": 25, "symmetry": "E", "allowed_in": "Raman and infrared", "gruneisen_parameter": null, "slope_cm-1_per_GPa": null, "kinetic_energy_and_motion": "Cd 35%, Hg 34%, Te 31%"}, {"frequency_cm-1": 30, "symmetry": "B2", "allowed_in": "Raman and infrared", "gruneisen_parameter": null, "slope_cm-1_per_GPa": null, "kinetic_energy_and_motion": "Hg 47%, Cd 29%, Te 25%"}, {"frequency_cm-1": 42, "symmetry": "B1", "allowed_in": "Raman", "gruneisen_parameter": null, "slope_cm-1_per_GPa": null, "kinetic_energy_and_motion": "Cd 66%, Te 34%"}, {"frequency_cm-1": 44, "symmetry": "E", "allowed_in": "Raman and infrared", "gruneisen_parameter": null, "slope_cm-1_per_GPa": null, "kinetic_energy_and_motion": "Cd 53%, Te 36%"}, {"frequency_cm-1": 106, "symmetry": "E", "allowed_in": "Raman and infrared", "gruneisen_parameter": 1.4, "slope_cm-1_per_GPa": 3.6, "kinetic_energy_and_motion": "Cd 52%, Hg 30%, Te 18%; stretches Hg–Te"}, {"frequency_cm-1": 114, "symmetry": "B2", "allowed_in": "Raman and infrared", "gruneisen_parameter": 1.4, "slope_cm-1_per_GPa": 3.7, "kinetic_energy_and_motion": "Cd 45%, Hg 31%, Te 24%; stretches Hg–Te"}, {"frequency_cm-1": 122, "symmetry": "A1", "allowed_in": "Raman", "gruneisen_parameter": 1.6, "slope_cm-1_per_GPa": 4.5, "kinetic_energy_and_motion": "Te 100%"}, {"frequency_cm-1": 123, "symmetry": "A2", "allowed_in": "neither Raman nor infrared", "gruneisen_parameter": 1.5, "slope_cm-1_per_GPa": 4.2, "kinetic_energy_and_motion": "Te 100%"}, {"frequency_cm-1": 130, "symmetry": "A1", "allowed_in": "Raman", "gruneisen_parameter": 1.5, "slope_cm-1_per_GPa": 4.5, "kinetic_energy_and_motion": "Te 100%"}, {"frequency_cm-1": 132, "symmetry": "E", "allowed_in": "Raman and infrared", "gruneisen_parameter": 1.9, "slope_cm-1_per_GPa": 5.7, "kinetic_energy_and_motion": "Cd 49%, Te 46%; stretches Cd–Te"}, {"frequency_cm-1": 136, "symmetry": "B2", "allowed_in": "Raman and infrared", "gruneisen_parameter": 1.7, "slope_cm-1_per_GPa": 5.5, "kinetic_energy_and_motion": "Cd 61%, Te 38%; stretches Cd–Te"}, {"frequency_cm-1": 147, "symmetry": "E", "allowed_in": "Raman and infrared", "gruneisen_parameter": 2.0, "slope_cm-1_per_GPa": 6.8, "kinetic_energy_and_motion": "Te 59%, Cd 40%; stretches Cd–Te"}, {"frequency_cm-1": 150, "symmetry": "E", "allowed_in": "Raman and infrared", "gruneisen_parameter": 2.0, "slope_cm-1_per_GPa": 7.2, "kinetic_energy_and_motion": "Te 61%, Cd 39%; stretches Cd–Te"}, {"frequency_cm-1": 152, "symmetry": "B2", "allowed_in": "Raman and infrared", "gruneisen_parameter": 1.9, "slope_cm-1_per_GPa": 6.6, "kinetic_energy_and_motion": "Te 65%, Cd 33%; stretches Cd–Te"}, {"frequency_cm-1": 155, "symmetry": "B1", "allowed_in": "Raman", "gruneisen_parameter": 1.9, "slope_cm-1_per_GPa": 7.0, "kinetic_energy_and_motion": "Te 66%, Cd 34%; stretches Cd–Te"}], "bulk_modulus_GPa": 43, "percent_change_of_axes_for_1_percent_of_volume": {"a": 0.34, "c": 0.33}}, "structure": {"cell": {"a": 6.518, "c": 13.042}, "sites": [["Hg", "2a", 0, 0, 0], ["Cd", "2b", 0, 0, 0.5], ["Cd", "4d", 0, 0.5, 0.25], ["Te", "8i", 0.2494, 0.2494, 0.3747]], "relaxed_in": "r²SCAN+rVV10", "starting_structure": "a calculated one from the Alexandria database"}, "ground_state": {"method": "r²SCAN+rVV10", "program": "dft", "energy_above_hull_meV_per_atom": 3, "magnetic_order": "none"}, "notes_on_the_results": {"notes": ["A separate calculation of its harmonic spectrum, by frozen waves, found no imaginary mode at its own wavevectors."]}, "run_times": {"this_property": ["r²SCAN+rVV10 relaxation in a fixed cell, 5 runs (8 atoms, 147 k-points): from 8 s (1 step) to 10 s (2 steps) on 16 vCPUs (AMD EPYC), summing to 44 s.", "r²SCAN+rVV10 finite-difference Γ-point phonons with their ground state, 4 runs (8 atoms): from 64 s (147 k-points) to 4.4 min (600 k-points) on 16 vCPUs (AMD EPYC), summing to 12 min.", "Together these used 3.5 vCPU-hours."]}}